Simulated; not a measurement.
{"formula": "Hf3Ge2", "space_group": "P4/mbm", "property": "shifts of the vibrations at Γ with pressure", "method": {"name": "harmonic modes at Γ, from force constants by perturbation theory in r²SCAN, in cells with 2% less and more volume, with the shape and atoms relaxed", "program": "The DFT code, with our own scripts for the modes and their slopes", "known_error": "In our only test on a metal, Sb, the slope was nearly twice the measured one, while in 14 insulators without moments, half of 62 measured slopes, all under 10 cm⁻¹ per GPa, were met within 0.4."}, "notes": ["A Grüneisen parameter is −d ln ν/d ln V, and a slope is that times the frequency over the bulk modulus, both at zero pressure and 0 K.", "In our tests, two codes' Grüneisen parameters differed by up to 0.15 for lines above 170 cm⁻¹, and mostly by up to 0.4 for those from 90 to 150, and none under 90 was compared. For a line near 90 cm⁻¹ that pressure softens fast, they were −5.9 and −4.4.", "The k-points can move a metal's low modes far: in our tests a denser mesh raised one by half in one metal, and made a large imaginary one real in another.", "The values leave out spin–orbit coupling."], "caution": "Some of these results are doubtful; see the notes after them.", "structure": {"cell": {"a": 7.115, "c": 3.703}, "sites": [["Hf", "2a", 0, 0, 0], ["Hf", "4h", 0.1698, 0.6698, 0.5], ["Ge", "4g", 0.3692, 0.8692, 0]], "relaxed_in": "r²SCAN", "starting_structure": "a calculated one from the Materials Project"}, "values": {"highest_mode_slope_cm-1_per_GPa": 3.1, "highest_mode_gruneisen_parameter": 1.8, "least_gruneisen_parameter_of_modes_from_50_cm-1": 0.7, "modes": [{"frequency_cm-1": 96, "symmetry": "A1u", "allowed_in": "neither Raman nor infrared", "gruneisen_parameter": 0.7, "slope_cm-1_per_GPa": 0.5, "kinetic_energy_and_motion": "Hf 100%"}, {"frequency_cm-1": 100, "symmetry": "A1g", "allowed_in": "Raman", "gruneisen_parameter": 1.8, "slope_cm-1_per_GPa": 1.3, "kinetic_energy_and_motion": "Hf 85%"}, {"frequency_cm-1": 102, "symmetry": "B1g", "allowed_in": "Raman", "gruneisen_parameter": 1.3, "slope_cm-1_per_GPa": 1.0, "kinetic_energy_and_motion": "Hf 92%"}, {"frequency_cm-1": 107, "symmetry": "A2g", "allowed_in": "neither Raman nor infrared", "gruneisen_parameter": 1.4, "slope_cm-1_per_GPa": 1.1, "kinetic_energy_and_motion": "Hf 93%"}, {"frequency_cm-1": 110, "symmetry": "Eu", "allowed_in": "infrared", "gruneisen_parameter": 1.6, "slope_cm-1_per_GPa": 1.3, "kinetic_energy_and_motion": "Hf 91%"}, {"frequency_cm-1": 116, "symmetry": "Eg", "allowed_in": "Raman", "gruneisen_parameter": 1.9, "slope_cm-1_per_GPa": 1.5, "kinetic_energy_and_motion": "Hf 79%, Ge 21%"}, {"frequency_cm-1": 120, "symmetry": "A2u", "allowed_in": "infrared", "gruneisen_parameter": 1.2, "slope_cm-1_per_GPa": 1.0, "kinetic_energy_and_motion": "Hf 92%"}, {"frequency_cm-1": 130, "symmetry": "Eu", "allowed_in": "infrared", "gruneisen_parameter": 1.4, "slope_cm-1_per_GPa": 1.2, "kinetic_energy_and_motion": "Hf 85%, Ge 15%"}, {"frequency_cm-1": 137, "symmetry": "B1u", "allowed_in": "neither Raman nor infrared", "gruneisen_parameter": 2.0, "slope_cm-1_per_GPa": 1.9, "kinetic_energy_and_motion": "Hf 100%"}, {"frequency_cm-1": 143, "symmetry": "Eu", "allowed_in": "infrared", "gruneisen_parameter": 1.7, "slope_cm-1_per_GPa": 1.7, "kinetic_energy_and_motion": "Hf 98%"}, {"frequency_cm-1": 146, "symmetry": "B2g", "allowed_in": "Raman", "gruneisen_parameter": 1.8, "slope_cm-1_per_GPa": 1.8, "kinetic_energy_and_motion": "Hf 100%"}, {"frequency_cm-1": 191, "symmetry": "B1u", "allowed_in": "neither Raman nor infrared", "gruneisen_parameter": 1.45, "slope_cm-1_per_GPa": 1.9, "kinetic_energy_and_motion": "Ge 100%; stretches Hf–Ge"}, {"frequency_cm-1": 196, "symmetry": "Eg", "allowed_in": "Raman", "gruneisen_parameter": 1.48, "slope_cm-1_per_GPa": 2.0, "kinetic_energy_and_motion": "Ge 79%, Hf 21%; stretches Hf–Ge"}, {"frequency_cm-1": 202, "symmetry": "B1g", "allowed_in": "Raman", "gruneisen_parameter": 1.49, "slope_cm-1_per_GPa": 2.1, "kinetic_energy_and_motion": "Ge 92%; stretches Hf–Ge"}, {"frequency_cm-1": 206, "symmetry": "Eu", "allowed_in": "infrared", "gruneisen_parameter": 1.75, "slope_cm-1_per_GPa": 2.5, "kinetic_energy_and_motion": "Ge 75%, Hf 25%; stretches Hf–Ge"}, {"frequency_cm-1": 209, "symmetry": "A2g", "allowed_in": "neither Raman nor infrared", "gruneisen_parameter": 1.44, "slope_cm-1_per_GPa": 2.1, "kinetic_energy_and_motion": "Ge 93%; stretches Hf–Ge"}, {"frequency_cm-1": 213, "symmetry": "Eu", "allowed_in": "infrared", "gruneisen_parameter": 1.53, "slope_cm-1_per_GPa": 2.3, "kinetic_energy_and_motion": "Ge 78%, Hf 22%; stretches Hf–Ge"}, {"frequency_cm-1": 218, "symmetry": "A2u", "allowed_in": "infrared", "gruneisen_parameter": 1.58, "slope_cm-1_per_GPa": 2.4, "kinetic_energy_and_motion": "Ge 71%, Hf 29%; stretches Hf–Ge"}, {"frequency_cm-1": 238, "symmetry": "A1g", "allowed_in": "Raman", "gruneisen_parameter": 1.98, "slope_cm-1_per_GPa": 3.3, "kinetic_energy_and_motion": "Ge 85%; stretches Hf–Ge"}, {"frequency_cm-1": 241, "symmetry": "B2g", "allowed_in": "Raman", "gruneisen_parameter": 1.8, "slope_cm-1_per_GPa": 3.1, "kinetic_energy_and_motion": "Ge 100%; stretches Hf–Ge and Ge–Ge"}], "bulk_modulus_GPa": 142, "percent_change_of_axes_for_1_percent_of_volume": {"a": 0.3, "c": 0.4}}, "ground_state": {"method": "r²SCAN", "program": "dft", "energy_above_hull_meV_per_atom": 0, "magnetic_order": "none"}, "notes_on_the_results": {"notes": ["If it's really a metal, free electrons largely hide the infrared lines.", "A separate calculation of its harmonic spectrum, by frozen waves, found no imaginary mode at its own wavevectors."]}, "run_times": {"this_property": ["r²SCAN relaxation in a fixed cell, 7 runs (10 atoms, 450 k-points): from 9 s (1 step) to 14 s (2 steps) on 16 vCPUs (AMD EPYC), summing to 84 s.", "r²SCAN DFPT Γ-point phonons with their ground state, 3 runs (10 atoms, 450 k-points): 11 to 15 min each on 16 vCPUs (AMD EPYC), summing to 38 min.", "Together these used 11 vCPU-hours."]}}